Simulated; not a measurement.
{"formula": "Ta5P4", "space_group": "I4/m", "property": "relaxed structure and formation energy", "method": {"name": "r²SCAN", "program": "dft", "known_error": "On compounds other than oxides and halides in our tests, it missed measured formation enthalpies by 0.06 eV per atom and volumes by 1.6% on average. Its competing phases and elements may have used any of our builds. Put on one zero, their energies agreed within 0.13 meV per atom in nine of ten, but about one magnetic run in fifty ended in another state."}, "notes": ["A learned potential took the relaxation's first steps, and DFT finished it. No distortion of lower symmetry was looked for, except any that an order of spins or orbitals brings, so the crystal may be unstable against one.", "The values with spin–orbit coupling rest on a further run, with no atom moved. All the others leave it out.", "The hull is built from a list of measured and predicted phases of these elements, in the same method. Most of those were relaxed by a learned potential and then loosely by DFT, which in a few left the potential's cell as it was.", "In our tests the cohesive energies of 22 transition metals missed by 0.4 eV per atom on average, and a compound carries its elements' errors in proportion.", "The states at the Fermi level are averaged over about 0.1 eV.", "A label such as Ta1 counts that element's sites, in the structure's order.", "The formation energy is relative to bcc Ta and black P (measured enthalpies usually start from red P or else from white P, which lies higher).", "Our list of phases has no other structure of this formula, so none was compared."], "values": {"formation_energy_eV_per_atom": -0.798, "energy_above_hull_meV_per_atom": 160, "cohesive_energy_eV_per_atom": 6.72, "band_gap_eV": 0.0, "states_at_fermi_level_per_eV_per_atom": 0.3, "unenhanced_sommerfeld_coefficient_mJ_per_K2_per_mol_of_atoms": 0.7, "density_g_per_cm3": 10.86, "volume_Å3_per_atom": 17.48, "magnetic_order": "none", "formation_energy_with_spin_orbit_eV_per_atom": -0.802, "band_gap_with_spin_orbit_eV": 0.0, "states_at_fermi_level_with_spin_orbit_per_eV_per_atom": 0.3, "dimensions_of_bonding": 3, "is_polar": false, "nearest_neighbours_Å": {"Ta–P": 2.54}, "neighbours": {"Ta1": "4 P at 2.69 Å and 10 Ta (8 at 2.84 and 2 at 3.38 Å)", "Ta2": "5 P (1 at 2.54, 2 at 2.57 and 2 at 2.58 Å) and 8 Ta at 2.84 to 3.38 Å", "P": "6 Ta at 2.54 to 2.69 Å"}, "lowest_mixture_of_other_formulas": [{"formula": "TaP", "space_group": "I4_1md", "share_of_atoms": 0.667, "formation_energy_eV_per_atom": -1.028, "structure_is_from": "the Materials Project"}, {"formula": "Ta2P", "space_group": "Pnnm", "share_of_atoms": 0.333, "formation_energy_eV_per_atom": -0.817, "structure_is_from": "the Materials Project"}], "energy_above_that_mixture_meV_per_atom": 160}, "structure": {"cell": {"a": 9.647, "c": 3.38}, "sites": [["Ta", "2a", 0, 0, 0], ["Ta", "8h", 0.3015, 0.3703, 0], ["P", "8h", 0.0569, 0.2733, 0]], "relaxed_in": "r²SCAN", "before_relaxation": {"source": "a calculated one from the Alexandria database", "space_group": "I4/m", "cell": {"a": 9.692, "c": 3.389}, "sites": [["Ta", "2a", 0, 0, 0], ["Ta", "8h", 0.3016, 0.3701, 0], ["P", "8h", 0.0564, 0.2742, 0]]}}, "notes_on_the_results": {"notes": ["Through its 4 P, Ta1 shares edges with 8 Ta, and corners with 4 Ta (Ta–P–Ta 123°). Through its 5 P, Ta2 shares edges with 8 Ta, and corners with 9 Ta (Ta–P–Ta 123 to 139°).", "The relaxed crystal is itself among the listed phases, one built by analogy with a form of Ta₅As₄.", "No lower state came from starting with parallel spins."]}, "run_times": {"relaxation_and_ground_state": ["The learned potential PET-MAD, first guess at the structure, which DFT may not use (9 atoms): 11 s on 4 vCPUs (AMD EPYC).", "r²SCAN single point, 5 runs (9 atoms): from 8 s (324 k-points, light settings) to 21 s (324 k-points, spin-polarised, light settings) on 4 vCPUs (Intel Xeon), summing to 68 s.", "r²SCAN relaxation (9 atoms, 324 k-points, 6 steps): 5 s on 16 vCPUs (AMD EPYC).", "r²SCAN single point with band energies (9 atoms, 324 k-points, bands at 180 k-points): 14 s on 16 vCPUs (Intel Xeon).", "r²SCAN single point with density of states (9 atoms, 135 k-points, 1,080-point k-mesh for the density of states): 8 s on 16 vCPUs (Intel Xeon).", "r²SCAN+SOC single point with density of states (9 atoms, 135 k-points, 1,080-point k-mesh for the density of states): 29 s on 16 vCPUs (Intel Xeon).", "Together these used 20 vCPU-minutes."]}}